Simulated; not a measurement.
{"series": "W in place of Si at the grain boundaries of CoSi2 (fluorite)", "what_changes": "the boundary", "about": "These values are gathered from the members' own records, and the series may have further members that aren't given here. A pair of members is compared in the methods that have both. The methods disagree on it if two put it in opposite orders, each by more than any stated margin, and it's otherwise too close to tell if one is within that margin. Signs are counted likewise. A percentage is null where the mean size is within the margin. Agreement between methods doesn't show that they're right.", "quantities": [{"quantity": "segregation energy, in eV: the guest's lowest form at the boundary less its lowest in the bulk, so negative where it's bound", "methods_and_checks": ["r²SCAN relaxations, from a learned potential's search, with the other methods as single points on those structures, scaled to their own lattices. They're at 0 K, with one guest in a small periodic cell. A guest is kept to its named sort of site, in the bulk too, though it may prefer another. In our tests on 6 cases in conducting compounds, twice the area moved the lowest segregation energy by 0.03 eV on average (3% of the mean size, and at most 0.05 eV), and the change in the work of separation by 0.02 eV on average (2% of the mean size, and at most 0.03 eV). Harder searches on other potentials found a form over 0.05 eV lower, in the bulk or at the boundary, in 1 of 20 random cases, and on the faces in 1 of 20. The wider cells were of NiAl, RuAl and TiN, the searches were in those, ZrN and TaN, and neither had a silicide or an antisite. Too few measurements could be compared to pass or fail our segregation energies in conducting compounds. Against the only one, a loosely measured free energy in NiAl, r²SCAN bound the guest too strongly, by 438% of the measured size."], "members": [{"member": "Σ9 (221)[1-10] symmetric tilt boundary", "r²SCAN": -0.86, "PBEsol": -1.06, "RPBE": -0.88}, {"member": "Σ11 (113)[1-10] symmetric tilt boundary", "r²SCAN": -0.26, "PBEsol": -0.24, "RPBE": -0.22}, {"member": "Σ5 (310)[001] symmetric tilt boundary", "r²SCAN": -0.65, "PBEsol": -0.57, "RPBE": -0.5}], "agreement": {"margin": 0.05, "all methods": {"on_each_member's_sign": {"agree": 3, "disagree": 0}, "on_each_pair's_order": {"agree": 3, "disagree": 0}}, "PBEsol against r²SCAN": {"on_each_member's_sign": {"agree": 3, "disagree": 0}, "on_each_pair's_order": {"agree": 3, "disagree": 0}, "mean_difference": -0.0333, "mean_absolute_difference_as_percent_of_the_mean_size": 16.9, "mean_absolute_difference_in_changes_between_members_as_percent_of_their_mean_size": 46.7}, "RPBE against r²SCAN": {"on_each_member's_sign": {"agree": 3, "disagree": 0}, "on_each_pair's_order": {"agree": 3, "disagree": 0}, "mean_difference": 0.0567, "mean_absolute_difference_as_percent_of_the_mean_size": 11.9, "mean_absolute_difference_in_changes_between_members_as_percent_of_their_mean_size": 28.3}}}, {"quantity": "change in the ideal work of separation, in eV for each guest, when the boundary is parted into two free faces, with the guest in its lowest form on or just under either face", "methods_and_checks": ["r²SCAN relaxations, from a learned potential's search, with the other methods as single points on those structures, scaled to their own lattices. They're at 0 K, with one guest in a small periodic cell. A guest is kept to its named sort of site, in the bulk too, though it may prefer another. In our tests on 6 cases in conducting compounds, twice the area moved the lowest segregation energy by 0.03 eV on average (3% of the mean size, and at most 0.05 eV), and the change in the work of separation by 0.02 eV on average (2% of the mean size, and at most 0.03 eV). Harder searches on other potentials found a form over 0.05 eV lower, in the bulk or at the boundary, in 1 of 20 random cases, and on the faces in 1 of 20. The wider cells were of NiAl, RuAl and TiN, the searches were in those, ZrN and TaN, and neither had a silicide or an antisite. Too few measurements could be compared to pass or fail our changes to cohesion in conducting compounds. r²SCAN had the right sign for 0 of 2 guests that mechanical tests find to strengthen NiAl's boundaries, or for 2 of 2 with the guest left where the cut finds it. No other compound was checked."], "members": [{"member": "Σ9 (221)[1-10] symmetric tilt boundary", "r²SCAN": 0.49, "PBEsol": 0.73, "RPBE": 0.58}, {"member": "Σ11 (113)[1-10] symmetric tilt boundary", "note": "In r²SCAN, on the faces, the cell without the guest is magnetic, which may be an artefact. So its faces are metastable, and the value of a guest that disturbs them is unsure by up to about 0.6 eV.", "r²SCAN": -0.3, "PBEsol": -0.4, "RPBE": -0.32}, {"member": "Σ5 (310)[001] symmetric tilt boundary", "note": "Relaxed again without the guest, the host of the lowest form on the faces ends in another form, 0.20 eV below the clean parted cell in r²SCAN. The guest's energies there count from that host. If it takes that form only once the guest has gone, they're too high by as much. In r²SCAN and RPBE, on the faces, the cell without the guest is magnetic, which may be an artefact. So its faces are metastable, and the value of a guest that disturbs them is unsure by up to about 0.6 eV. ", "r²SCAN": -1.08, "PBEsol": -1.29, "RPBE": -1.1}], "agreement": {"margin": 0.05, "all methods": {"on_each_member's_sign": {"agree": 3, "disagree": 0}, "on_each_pair's_order": {"agree": 3, "disagree": 0}}, "PBEsol against r²SCAN": {"on_each_member's_sign": {"agree": 3, "disagree": 0}, "on_each_pair's_order": {"agree": 3, "disagree": 0}, "mean_difference": -0.0233, "mean_absolute_difference_as_percent_of_the_mean_size": 29.4, "mean_absolute_difference_in_changes_between_members_as_percent_of_their_mean_size": 28.7}, "RPBE against r²SCAN": {"on_each_member's_sign": {"agree": 3, "disagree": 0}, "on_each_pair's_order": {"agree": 3, "disagree": 0}, "mean_difference": 0.0167, "mean_absolute_difference_as_percent_of_the_mean_size": 7.0, "mean_absolute_difference_in_changes_between_members_as_percent_of_their_mean_size": 7.0}}}]}